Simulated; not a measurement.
{"formula": "In3ZrF7", "space_group": "P1", "property": "piezoelectric response", "method": {"name": "r²SCAN+rVV10, from the Berry phases and stresses of strained cells, the Born charges and the vibrations at Γ, at 0 K, with the response to a field in r²SCAN", "program": "dft", "known_error": "In our tests of r²SCAN on three crystals like wurtzite, d₃₃ was 2 to 20% from the measured one, and a soft crystal's coefficients, or those whose electrons' and atoms' parts largely cancel, can be much further off."}, "notes": ["The coefficients are the independent ones of one domain, in Voigt's notation, with x along a and y in the plane of a and b. e is for a held strain, and d for a free crystal. Both change sign in the inverted crystal.", "The remaining notes are on the crystal's structure and ground state.", "The gap of a halide in r²SCAN+rVV10 is typically 25 to 35% too narrow, by our tests."], "caution": "Some of these results are doubtful; see the notes after them.", "values": {"largest_longitudinal_e_C_per_m2": 1.2, "largest_longitudinal_d_pC_per_N": null, "largest_shear_d_pC_per_N": null, "size_of_hydrostatic_d_pC_per_N": 27.8, "largest_longitudinal_g_mV_m_per_N": 127, "largest_thickness_coupling_k2_percent": 10.4, "largest_shear_thickness_coupling_k2_percent": null, "largest_clamped_film_e31f_C_per_m2": 1.24, "largest_harvesting_figure_GPa": 4.7, "e_C_per_m2": {"e11": -0.18, "e12": -0.37, "e13": -0.26, "e14": -0.05, "e15": 0.01, "e16": -0.01, "e21": 0.08, "e22": 0.99, "e23": 0.12, "e24": 0.13, "e25": 0.0, "e26": 0.35, "e31": 0.1, "e32": 0.92, "e33": 0.24, "e34": -0.09, "e35": -0.05, "e36": 0.29}, "d_pC_per_N": null}, "structure": {"cell": {"a": 5.223, "b": 6.39, "c": 6.407, "alpha": 105.53, "beta": 108.59, "gamma": 93.67}, "sites": [["In", "1a", 0, 0, 0], ["In", "1a", 0.2356, 0.77, 0.447], ["In", "1a", 0.7243, 0.1811, 0.4178], ["Zr", "1a", 0.4773, 0.4727, 0.8978], ["F", "1a", 0.1809, 0.3808, 0.5752], ["F", "1a", 0.201, 0.3627, 0.0189], ["F", "1a", 0.3697, 0.7727, -0.0757], ["F", "1a", 0.5876, 0.1721, 0.822], ["F", "1a", 0.7428, 0.5587, 0.7539], ["F", "1a", 0.7596, 0.5726, 0.2164], ["F", "1a", 0.9773, 0.972, 0.6392]], "relaxed_in": "r²SCAN+rVV10", "starting_structure": "a calculated one from the Alexandria database"}, "ground_state": {"method": "r²SCAN+rVV10", "program": "dft", "energy_above_hull_meV_per_atom": 60, "magnetic_order": "none"}, "notes_on_the_results": {"notes": ["Elastic constants, with the atoms free and no field: C₁₁ = 33.9, C₁₂ = 17.5, C₁₃ = 13.3, C₂₂ = 34.5, C₂₃ = 16.9, C₃₃ = 34.2, C₄₄ = 16.1, C₅₅ = 18.0 and C₆₆ = 16.4 GPa, among others.", "The longitudinal e is largest in size along (x, y, z) = (0.12, 0.94, 0.31), at +1.20 C/m². Of that, −0.08 comes from the electrons with the atoms held, and +1.28 from the atoms' shifts.", "A plate's most nearly longitudinal thickness vibration has a coupling k² of up to 10.4%, with the plate's normal along (x, y, z) = (0.00, 0.97, 0.25). Along it, the static permittivity with the cell held is 44.5, and the stiffness against stretching is 32 GPa. A shear thickness vibration's k² is too unsure to count as a result, since a small error in the forces would change it by more than a quarter.", "In a film that its substrate holds in the plane, the transverse coefficient e₃₁,f, which is the charge on its faces for a stretch in the plane, is up to 1.24 C/m² in size, with the film's normal along (x, y, z) = (−0.30, 0.36, 0.88). With that normal, e₃₁,f is +1.24 C/m² for a stretch along (x, y, z) = (0.28, 0.92, −0.28), against −0.17 for one across that. Of the +1.24, 0.00 comes from the electrons with the atoms held, and +1.24 from the atoms' shifts. The harvesting figure e₃₁,f²/ε is up to 4.7 GPa, with the normal along (x, y, z) = (−0.70, 0.32, 0.64), where e₃₁,f is 1.22 C/m² in size and the film's relative permittivity is 35.2.", "The strain coefficients d are too unsure to count one by one, since together they would change by more than a quarter with C₁₁, C₂₂, … C₆₆ each 1 GPa stiffer and the vibrations stiffer by their likely error. Most of that change comes from the vibrations, the lowest of which is at 43 cm⁻¹. So stiffened, the largest longitudinal d would be 41.3 pC/N and the largest shear coefficient would be 54.1 pC/N. A plate's largest voltage coefficient g is less sensitive, and is 127 mV m/N in size, with the field along (x, y, z) = (0.09, 0.98, 0.18). The hydrostatic coefficient, which is the polarisation that an equal pressure on all sides gives, is less sensitive, and is 27.8 pC/N in size.", "Those oversensitive figures came out as follows: the shear k² 11.5%, the largest longitudinal d 58.0 pC/N and the largest shear coefficient 76.9 pC/N.", "The remaining notes are on the crystal's structure and ground state.", "The crystal's relaxation moved far from the starting structure."]}, "run_times": {"this_property": ["r²SCAN+rVV10 finite-difference Γ-point phonons with their ground state (11 atoms, 80 k-points): 2.5 min on 16 vCPUs (AMD EPYC).", "r²SCAN DFPT permittivity and Born charges with their ground state (11 atoms, 80 k-points, further k-points of its own for the field's response): 25 s on 16 vCPUs (AMD EPYC).", "r²SCAN+rVV10 single point with Berry-phase polarisation, 13 runs (11 atoms, 80 k-points): 11 to 28 s each on 4 vCPUs, summing to 3.7 min.", "Together these used 62 vCPU-minutes."]}}